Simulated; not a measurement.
{"formula": "Cu2MgSnSe4", "space_group": "Pmn2_1", "property": "Bader charges", "method": {"name": "r²SCAN, with Bader's analysis of the density", "program": "our DFT code", "known_error": "In our tests on over 100 crystals, our DFT code's and VASP's mean charges of an element differed by 0.01 e in the median, and by about 0.3 e at most, in perchlorates, where our DFT code's match a calculation with all the electrons."}, "notes": ["A Bader charge is not an oxidation state: in a salt it's usually smaller, and in an alloy it also counts how the atoms share the space.", "Our own script averages the atoms' charges, and gives any maximum of the density on a bond between two like atoms of a non-metal or metalloid to those atoms.", "The values leave out spin–orbit coupling.", "The remaining notes are on the crystal's structure and ground state.", "r²SCAN puts Cu's and Ag's filled d levels too high, so such a compound's gap is typically 0.6 to 1.1 eV too narrow, and can close."], "values": {"mean_charges_e": {"Cu": 0.43, "Mg": 1.64, "Sn": 1.23, "Se": -0.93}, "mean_basin_volumes_Å3": {"Cu": 15.6, "Mg": 7.0, "Sn": 21.8, "Se": 33.1}}, "structure": {"cell": {"a": 8.169, "b": 7.024, "c": 6.703}, "sites": [["Cu", "4b", 0.2501, 0.1702, 0], ["Mg", "2a", 0, 0.3342, 0.4959], ["Sn", "2a", 0, 0.6694, 0.9969], ["Se", "2a", 0, 0.3198, 0.8822], ["Se", "2a", 0, 0.6851, 0.3819], ["Se", "4b", 0.2504, 0.1495, 0.3599]], "relaxed_in": "r²SCAN", "starting_structure": "a calculated one from the Open Quantum Materials Database"}, "ground_state": {"method": "r²SCAN", "program": "our DFT code", "energy_above_hull_meV_per_atom": 25, "magnetic_order": "none"}, "run_times": {"this_property": ["Our DFT code, r²SCAN single point with Bader charges (16 atoms, 96 k-points): 53 s on 4 vCPUs (AMD EPYC)."]}}